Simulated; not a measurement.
{"formula": "NiRhSi2", "space_group": "P4mm", "property": "optical response and colour of a metal", "method": {"name": "r²SCAN", "program": "dft", "known_error": "In our tests on 21 metals, its reflectance near 633 nm missed the measured one by 4 percentage points in the median, but by 19 to 28 in copper, TiN and AuAl₂, and in an earlier test by 38 in VN."}, "notes": ["The spectrum is that of independent particles, without local fields or spin–orbit coupling. The free electrons' damping isn't calculated, but taken as 0.1 eV. The transitions between bands are smeared by 0.1 eV, and their lifetimes, which would smooth peaks and dips, are left out.", "A reflectance is a flat surface's at normal incidence, and the colour is that of its mirror reflection in daylight. They and ε are means over polarisations. The film is free-standing and has that mean ε, and the sunlight is AM1.5G. The sphere is far smaller than the wavelength, and a value for a range is a mean over photon energy.", "The lowest plasmon is taken as the first energy at which ε₁ rises through zero with an ε₂ under 2, or under 5 if that zero is sharp. The strongest peak of energy loss can lie far higher. Over 8 eV ε₁ often grazes zero, so the plasmon can be many eV wide, and another zero could have counted. Its energy hasn't been tested against measurement."], "values": {"unscreened_plasma_energy_of_free_electrons_eV": 4.72, "least_unscreened_plasma_energy_over_polarisations_eV": 4.5, "polarisation_of_plasmon_and_onset": "along c", "lowest_plasmon_eV": 21.46, "interband_onset_eV": 0.52, "reflectance_percent": {"450 nm": 46, "550 nm": 50, "633 nm": 50, "650 nm": 49}, "permittivity_at_633_nm": {"ε1": 11, "ε2": 21}, "interband_ε2": {"0.5 eV": 3.0, "0.75 eV": 7.5, "1 eV": 12, "1.25 eV": 21, "1.5 eV": 17, "2 eV": 21, "3 eV": 14, "5 eV": 13}, "colour_CIELAB": {"L*": 76, "a*": 0, "b*": 4, "C*": 4}, "sunlight_absorbed_by_an_opaque_piece_percent": 50, "daylight_through_a_10_nm_film_percent": 22, "width_of_hyperbolic_range_eV": 0.0, "absorption_of_a_small_sphere_in_water_um2_per_um3": {"400 to 700 nm": 12, "700 to 1350 nm": 5.2}, "mean_interband_ε2_from_800_to_2500_nm": 13}, "structure": {"cell": {"a": 3.176, "c": 4.914}, "sites": [["Ni", "1a", 0, 0, 0], ["Rh", "1b", 0.5, 0.5, 0.3424], ["Si", "1a", 0, 0, 0.5325], ["Si", "1b", 0.5, 0.5, 0.842]], "relaxed_in": "r²SCAN", "starting_structure": "a calculated one from the Alexandria database"}, "ground_state": {"method": "r²SCAN", "program": "dft", "energy_above_hull_meV_per_atom": 94, "magnetic_order": "none"}, "notes_on_the_results": {"notes": ["The free electrons' plasma energy is 4.72 eV (4.5 across c and 5.1 along c). The plasmon is given for light polarised along c, where the crystal conducts best. That polarisation's ε₁ first rises through zero at 0.96 eV, but with an ε₂ of 7.2 that is too damped to count as a plasmon. The lowest zero that is sharp, or has little loss, is the plasmon at 21.46 eV.", "Up to 8 eV, the mean ε₂ of the transitions between bands has local peaks of 22 at 2.1 eV and 13 at 5.1 eV. For light polarised along c, the ε₂ of the transitions between bands first reaches 1 at 0.52 eV. A clear window, in which it stays under 1 just above the plasmon, is looked for only where the plasmon lies under 5 eV.", "At 633 nm, depending on the polarisation, it reflects 49% across c and 51% along c, a contrast of 2 points.", "Between 0.5 and 5 eV, a small sphere of it in water absorbs with its most prominent peak at 0.91 eV, where its cross-section for each volume is 7.3 μm² per μm³ and ε is −3.8 + 6.9i for the polarisation that absorbs most. By 5 eV that cross-section has risen further, to 32. The sphere's plasmon needs ε₁ near −3.5 and a small ε₂.", "From 5.53 eV to 6.48 eV, ε₁ is negative for one polarisation and positive for another, and that is the widest of several such stretches. But to count as hyperbolic it has to be larger in size than ε₂ in both, and no such range is 0.05 eV wide. Within that stretch it comes nearest at 6.30 eV, where ε is −1.0 + 10i across c and 1.1 + 12i along c."]}, "run_times": {"this_property": ["r²SCAN single point with independent-particle optics (4 atoms, 1,210 k-points, 605-point k-mesh for the optics, 49 bands, k·p interpolation between the k-points): 39 s on 4 vCPUs (AMD EPYC)."]}}